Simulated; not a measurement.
{"formula": "BaGe2As2", "space_group": "P4_2mc", "property": "dielectric response", "method": {"name": "r²SCAN perturbation theory for the field, and r²SCAN+rVV10 finite displacements for the vibrations, at 0 K", "program": "dft", "known_error": "In our tests against measurements, in r²SCAN, electronic permittivities of main-group and closed-shell compounds were typically 4% too high (65 crystals), and static ones under 20 were 4% off (85, mostly measured at room temperature)."}, "notes": ["In our tests on crystals that have gaps under 1.5 eV and no Pb or Bi, the electronic permittivity was up to 40% off.", "The indices and the reflectance, at normal incidence, hold well below the gap and above the vibrations, and the polarisability is by Clausius and Mossotti's relation. A single permittivity is a mean over directions, and the single index and the reflectance follow from the mean electronic permittivity. The principal indices are listed lowest first, and the birefringence is their spread.", "Tensors have x along a and y in the plane of a and b, and a Born tensor is that of the atom at its site's listed position, with a row for each direction of the field. An element's sites are numbered in the structure's order.", "The listed frequencies are harmonic, at Γ and transverse, with each degenerate set given once. Stability away from Γ wasn't calculated.", "The static permittivity is for a cell that keeps its shape, so it leaves out any part from a piezoelectric strain."], "caution": "Some of these results are doubtful; see the notes after them.", "values": {"static_permittivity": 19.3, "electronic_permittivity": 12.4, "ionic_permittivity": 6.98, "refractive_index": 3.52, "principal_refractive_indices": [3.346, 3.597, 3.597], "birefringence": 0.251, "reflectance_below_the_gap": 0.31, "electronic_polarisability_Å3_per_formula_unit": 25.0, "static_permittivity_tensor": [[20.5, 0, 0], [0, 20.5, 0], [0, 0, 16.9]], "electronic_permittivity_tensor": [[12.9, 0, 0], [0, 12.9, 0], [0, 0, 11.2]], "born_charges_e": [{"site": "Ba1", "mean": 3.46, "tensor": [[3.52, 0, 0], [0, 3.89, 0], [0, 0, 2.96]]}, {"site": "Ba2", "mean": 2.9, "tensor": [[3.52, 0, 0], [0, 1.94, 0], [0, 0, 3.24]]}, {"site": "Ge1", "mean": 0.98, "tensor": [[1.11, 0, 0.22], [0, 0.7, 0], [-0.08, 0, 1.13]]}, {"site": "Ge2", "mean": 1.1, "tensor": [[0.28, 0, -0.75], [0, 2.09, 0], [0.46, 0, 0.92]]}, {"site": "As", "mean": -2.63, "tensor": [[-2.85, -0.75, -0.42], [-0.26, -2.46, 0.26], [-0.12, 0.19, -2.57]]}], "infrared_active_frequencies_cm-1": [50, 57, 60, 67, 76, 77, 82, 88, 98, 118, 122, 125, 134, 153, 187, 203, 224, 241, 242, 254, 261, 266, 272], "permittivity_that_each_adds": [0.02, 0.01, 0.03, 1.77, 0.42, 0.19, 0.09, 0.6, 0.32, 0.78, 1.13, 0.0, 0.69, 0.02, 0.14, 0.02, 0.03, 0.12, 0.01, 0.02, 0.54, 0.03, 0.0], "other_optical_frequencies_cm-1": [68, 75, 78, 79, 99, 102, 112, 120, 127, 131, 150, 175, 233, 249, 255, 257, 266, 268, 278], "highest_polar_longitudinal_frequency_cm-1": 272}, "structure": {"cell": {"a": 7.815, "c": 8.663}, "sites": [["Ba", "2a", 0, 0, 0], ["Ba", "2c", 0, 0.5, 0.023], ["Ge", "4e", 0.1633, 0.5, 0.6076], ["Ge", "4e", 0.3346, 0.5, 0.3673], ["As", "8f", 0.2307, 0.2457, 0.7555]], "relaxed_in": "r²SCAN+rVV10", "starting_structure": "a measured one from the Crystallography Open Database"}, "ground_state": {"method": "r²SCAN+rVV10", "program": "dft", "energy_above_hull_meV_per_atom": 0, "magnetic_order": "none"}, "notes_on_the_results": {"notes": ["The least direct gap is only 0.57 eV in r²SCAN+rVV10, whose gaps are usually too narrow, so the electronic permittivity and the figures that grow with it may be too large. In our tests r²SCAN's ε∞ was 7% above measurement in GaAs, but 29% in Cu₂O, whose band edge has d states.", "Of the 6.98 that the ions add to the mean permittivity, 1.77 comes from the vibration at 67 cm⁻¹ (kinetic energy 51% Ba, 30% Ge and 19% As), 1.13 from that at 122 cm⁻¹ (76% As and 19% Ba) and 0.78 from that at 118 cm⁻¹ (51% As, 29% Ba and 20% Ge). The polar vibrations' mean frequency, weighted by what each adds and taken over inverse squares, is 92 cm⁻¹.", "The lowest optical vibration's kinetic energy is 96% Ba, and the highest one's 92% Ge.", "The remaining notes are on the crystal's structure and ground state.", "In r²SCAN+rVV10, a gap as narrow as this crystal's is often half the real one, or less."]}, "run_times": {"this_property": ["r²SCAN+rVV10 finite-difference Γ-point phonons with their ground state (20 atoms, 5×5×5 k-mesh): 9.1 min on 16 vCPUs (AMD EPYC).", "r²SCAN DFPT permittivity and Born charges with their ground state (20 atoms, 5×5×5 k-mesh, further k-points of its own for the field's response): 3.7 min on 16 vCPUs (AMD EPYC).", "Together these used 3.4 vCPU-hours."]}}